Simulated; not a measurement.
{"formula": "La2Ti2O7", "space_group": "P2_1", "property": "the electronic and static permittivities, Born charges and optical vibrations at Γ", "method": {"name": "the dielectric response, starting from the crystal as relaxed in PBE", "program": "our DFT code", "run_in": "PBE", "as_run": ["Our DFT code calculated the response to a field and the vibrations at Γ by perturbation theory in PBE, for the relaxed crystal."], "by_quantity": ["birefringence: PBE, of the electrons alone, at long wavelengths; in size", "refractive index: PBE, of the electrons alone, at long wavelengths"], "in_general": "Perturbation theory gives the electronic permittivity and, except in most magnets, the Born charges. Where it can't take the ground state's functional, another stands in. Harmonic vibrations give the ions' part. Against measurements, r²SCAN's electronic permittivity was typically 5% off (HSE06's 2%), at worst 31% high or 66% low, and the top frequency 3%. Across 120 crystals, r²SCAN's static permittivity was typically 4% off below 20, and 21% above. Our DFT code gives the electrons' response and force constants. A repeat uses VASP. Our own scripts take slopes where runs give only forces or Berry phases, impose symmetry and sum rules, find the modes, and apply Gonze and Lee's formulas."}, "notes": ["Our DFT code calculated the response to a field and the vibrations at Γ by perturbation theory in PBE, for the relaxed crystal."], "structure": {"cell": {"a": 7.786, "b": 5.612, "c": 13.262, "beta": 98.49}, "sites": [["La", "2a", 0.1474, 0, 0.0776], ["La", "2a", 0.2279, 0.6032, 0.4063], ["La", "2a", 0.2799, 0.11, 0.6167], ["La", "2a", 0.3501, 0.5495, 0.8856], ["Ti", "2a", 0.0324, 0.5957, 0.6205], ["Ti", "2a", 0.0736, 0.0594, 0.8216], ["Ti", "2a", 0.4174, 0.553, 0.1744], ["Ti", "2a", 0.4726, 0.0975, 0.3777], ["O", "2a", 0.0385, 0.3472, 0.5199], ["O", "2a", 0.0272, 0.9124, 0.6845], ["O", "2a", 0.083, 0.7986, 0.9054], ["O", "2a", 0.1091, 0.4037, 0.727], ["O", "2a", 0.124, 0.2787, 0.9292], ["O", "2a", 0.1734, 0.6467, 0.1943], ["O", "2a", 0.2228, 0.0586, 0.391], ["O", "2a", 0.2731, 0.6834, 0.5923], ["O", "2a", 0.3279, 0.0262, 0.8073], ["O", "2a", 0.3815, 0.2787, 0.1077], ["O", "2a", 0.4052, 0.7662, 0.0613], ["O", "2a", 0.4358, 0.4161, 0.317], ["O", "2a", 0.4722, 0.3468, 0.5218], ["O", "2a", 0.4956, 0.9084, 0.2704]], "relaxed_in": "PBE", "starting_structure": "a measured one from the Crystallography Open Database"}, "values": {"electronic_permittivity": 5.53, "static_permittivity": 68.4, "refractive_index": 2.352, "birefringence": 0.136, "lowest_optical_vibration_at_Γ_in_cm⁻¹": 39, "highest_vibration_at_Γ_without_the_longitudinal_shift_in_cm⁻¹": 766, "highest_vibration_at_Γ_with_the_longitudinal_shift_in_cm⁻¹": 797}, "notes_on_the_results": {"notes": ["Electronic permittivity ε∞, with the ions held: 5.60 along b, and from 5.18 to 5.81 in the plane of a and c, with a mean of 5.53. Well below the gap and above the vibrations, the mean gives a refractive index of 2.352, and the birefringence is 0.136.", "Born charges in e, as means over directions, with their range over an element's sites: La +4.09 to +4.54, Ti +5.32 to +5.57, O −3.03 to −2.48.", "Static permittivity, with the ions free and the cell held: 56.4 along b, and from 33.9 to 115 in the plane of a and c, with a mean of 68.4. Of the 62.8 that the ions add to the mean, 11.2 comes from the vibration at 167 cm⁻¹ (kinetic energy 66% O, 21% Ti and 14% La), 7.94 from that at 102 cm⁻¹ (46% Ti and 46% La) and 7.91 from that at 69 cm⁻¹ (53% La, 33% Ti and 14% O). The lowest vibration that adds 0.1 or more is at 39 cm⁻¹ (77% La and 14% O), and adds 7.41. The polar vibrations' mean frequency, weighted by what each adds and taken over inverse squares, is 78 cm⁻¹.", "Optical vibrations at Γ, without the longitudinal shift, run from 39 to 766 cm⁻¹, and number 129. The lowest one's kinetic energy is 77% La and 14% O, and the highest one's 85% O and 15% Ti. With the field that a long polar wave brings, the highest frequency in any direction is 797 cm⁻¹, and that vibration's kinetic energy is 79% O and 20% Ti."]}, "run_times": {"this_calculation": ["Our DFT code, PBE DFPT Γ-point phonons, permittivity and Born charges with their ground state (44 atoms, 32 k-points, 128-point k-mesh for the field's response in a reduced basis): 93 min on 16 vCPUs (AMD EPYC)."]}}